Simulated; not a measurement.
{"formula": "BiSbTe3", "space_group": "P2/m", "property": "a dopant's or impurity's charge states, levels and formation energy", "of": {"defect": "Zn on Sb's site"}, "series": ["Guests on Sb's site in BiSbTe3 (P2/m)", "Zn on Sb's site in different crystals"], "results": {"r²SCAN+rVV10": {"method": {"name": "r²SCAN+rVV10 supercell at one k-point, searched from several starting structures in PBEsol, corrected for its size, and set against HSE06's band edges, with the energies of the states that are stable or nearly so from a larger supercell of 100 atoms at four k-points", "program": "VASP 6.6.1 for the supercells and the alignment of the band edges, and our DFT code for the host's permittivities, gap in HSE06 and competing phases, with our own scripts for the search, the relaxations and the size correction", "known_error": "As it's run here, 23 levels of single acceptors were 0.20 eV from measured ones on average, or 48% of their mean depth, and mostly too deep. It gave no value for 1 more, which may be the harder ones. For impurities of all sorts it missed our pass mark in Ge, since it lacked over a fifth of the levels and it often mistook the change from one guest to another: 29 levels were 24% of the gap off on average, and mostly too high. The tests of the method as it's run here weren't blind: the calculation, and our rules for which values count, were refined after results on those cases had been seen, though nothing was fitted to them. With earlier builds and no larger supercell, a blind test missed our pass mark on 15 acceptors, whose depths were 0.20 eV from measured ones on average (75% of the mean depth), and mostly too large. Formation energies were checked only for 8 interstitial 3d metals in Si, and were 0.43 eV (16%) from measured ones on average, and mostly too low.", "formation_energies": "They are VASP's, all lowered by 0.01 eV, which is our DFT code's difference from it on single points at a charge of −1, each with its own elements. That is because VASP's PAW files here are lighter."}, "values": {"host_band_gap_in_HSE06_eV": 0.6, "stable_charges": [0, -1], "transition_levels": [{"charges": "0/-1", "rests_on": "a hydrogen-like model with r²SCAN's band mass", "above_valence_band_eV": 0.0, "below_conduction_band_eV": 0.6, "kind": "shallow acceptor"}], "formation_energy_with_fermi_level_at_valence_band_top_eV": {"0": 0.75, "-1": 0.75}, "formation_energy_with_fermi_level_in_mid_gap_eV": 0.45, "growth_for_these_energies": {"favours_the_defect": "most", "chemical_potentials_from_elements_at_0_K_eV": {"Zn": -1.07, "Sb": -0.33}, "in_equilibrium_with": ["elemental Te", "solid Sb₂Te₃ from the Materials Project", "solid ZnTe from the Materials Project"]}}, "bader_charges": {"method": "Bader's partition of r²SCAN+rVV10's density in our DFT code, on VASP's structures and spins, in units of e. They are usually much smaller than formal charges.", "by_the_cell's_charge": {"−1": {"guest": 0.56, "atom_that_it_replaces": 0.6, "nearest_neighbours": [{"element": "Te", "count": 3, "mean_charge": -0.47, "in_the_perfect_crystal": -0.38}]}}}, "second_code": {"method": "Our DFT code repeated the stable states in r²SCAN+rVV10 as single points on VASP's structures and spins, with its own PAW files and its own energies of the elements. It then searched each for a lower electronic state, with the spin free and the atoms held. The structures, the band edges, any change in a larger supercell and any hydrogen-like estimate are taken from the first calculation, so those aren't checked.", "formation_energy_from_the_elements_in_mid_gap": {"VASP_eV": -0.28, "dft_eV": -0.29, "difference_as_percent": -2.5}, "search_by_charge": {"−1": "It found no state more than 0.05 eV lower."}}}, "HSE06": {"method": {"name": "HSE06 supercell at one k-point, with the atoms relaxed from where r²SCAN+rVV10 left them after a search in PBEsol, and corrected for its size, with r²SCAN+rVV10's changes of energy in a larger supercell of 100 atoms at four k-points", "program": "Our DFT code, after the semilocal runs in VASP 6.6.1, with our own scripts for the search, the relaxations and the size correction", "known_error": "As it's run here, 22 levels of single acceptors were 0.12 eV from measured ones on average, or 29% of their mean depth. It gave no value for 2 more, which may be the harder ones. For impurities of all sorts it missed our pass mark in Ge, since it lacked over a fifth of the levels and it often mistook the change from one guest to another: 30 levels were 24% of the gap off on average, and mostly too high. The tests of the method as it's run here weren't blind: the calculation, and our rules for which values count, were refined after results on those cases had been seen, though nothing was fitted to them."}, "values": {"host_band_gap_eV": 0.63, "stable_charges": [0, -1], "transition_levels": [{"charges": "0/-1", "rests_on": "a hydrogen-like model with r²SCAN's band mass", "above_valence_band_eV": 0.0, "below_conduction_band_eV": 0.63, "kind": "shallow acceptor"}]}}, "DD-RSH-CAM": {"method": {"name": "DD-RSH-CAM supercell at one k-point, with the atoms relaxed from where r²SCAN+rVV10 left them after a search in PBEsol, and corrected for its size, with r²SCAN+rVV10's changes of energy in a larger supercell of 100 atoms at four k-points", "program": "Our DFT code, after the semilocal runs in VASP 6.6.1, with our own scripts for the search, the relaxations and the size correction", "known_error": "As it's run here, 20 levels of single acceptors were 0.53 eV from measured ones on average, or 122% of their mean depth, and mostly too deep. We count that as a miss. It gave no value for 4 more, which may be the harder ones. For impurities of all sorts it missed our pass mark in Ge, since it lacked over a fifth of the levels and it often mistook the change from one guest to another: 30 levels were 23% of the gap off on average, and mostly too high. The tests of the method as it's run here weren't blind: the calculation, and our rules for which values count, were refined after results on those cases had been seen, though nothing was fitted to them."}, "values": {"host_band_gap_eV": 0.47, "stable_charges": [0, -1], "transition_levels": [{"charges": "0/-1", "rests_on": "a hydrogen-like model with r²SCAN's band mass", "above_valence_band_eV": 0.0, "below_conduction_band_eV": 0.47, "kind": "shallow acceptor"}]}}}, "formation_energy_from_the_elements_in_mid_gap": {"about": "The guest comes from its element at 0 K, and any atom that it replaces returns to its own, so no compound limits their chemical potentials. The Fermi level is in the middle of HSE06's gap, and each method has its own lowest charge there. The elements have r²SCAN's structures and magnetic orders in each method, but for weak moments and moves worth under 0.05 eV, and any change that r²SCAN found in a larger supercell is added in each. Unless it's noted otherwise, the r²SCAN and rev-vdW-DF2 values are VASP's, shifted by our DFT code's difference from it on single points in r²SCAN. The HSE06 value comes from the same code and supercells as its levels, with no dispersion forces. The rev-vdW-DF2 value comes from single points in VASP on r²SCAN's structures and spins, at each charge within 0.5 eV of the lowest in r²SCAN. HSE06's and rev-vdW-DF2's formation energies haven't been checked against measurements.", "r²SCAN+rVV10": {"program": "VASP, shifted towards our DFT code", "charge": -1, "energy_eV": -0.29}, "HSE06": {"program": "our DFT code", "charge": -1, "energy_eV": -0.51, "by_charge_with_fermi_level_at_valence_band_top_eV": {"−1": -0.19}}, "rev-vdW-DF2": {"program": "VASP, shifted towards our DFT code", "charge": -1, "energy_eV": -0.12}, "agreement": {"on_the_sign": "they agree", "spread_eV": 0.39, "spread_as_percent_of_the_mean_size": 127}}, "explaining_quantities": {"about": "These are for the first supercell, and the charges that came out stable, except those whose energy is only an estimate. Each functional relaxes from the last one's structure, and stops once it's predicted to gain under 8 meV more (16 in r²SCAN, after its first step), so distances may be a few hundredths of an Å off its own minimum, or still the last one's. One k-point can split bonds that should be equal, by as much as 6% for a soft centre in a narrow gap, and so a splitting of that size doesn't show a real distortion. A guest's move off its site may be false too. Orbitals are Kohn–Sham ones at the supercell's one k-point, which misses the band edges, and count from that functional's own valence-band top with no correction for the cell's charge, so they aren't transition levels. The nearest atoms needn't all be bonded.", "host_band_edges_on_r²SCAN+rVV10's_structure_with_the_mean_potentials_aligned": {"r²SCAN+rVV10": {"valence_band_top_eV": 0.0, "conduction_band_bottom_eV": 0.44}, "HSE06": {"valence_band_top_eV": -0.16, "conduction_band_bottom_eV": 0.44}}, "host_static_permittivity_in_r²SCAN_principal_values": [27.1, 157.0, 159.9], "r²SCAN+rVV10": {"moments_and_shares": "within VASP's atomic spheres", "nearest_atoms_of_the_replaced_atom_Å": {"Te": [2.98, 3.01, 3.02, 3.19, 3.2, 3.22]}, "by_charge": {"-1": {"nearest_atoms_Å": {"Te": [2.59, 2.61, 2.61, 3.98, 4.0, 4.1]}, "guest_off_its_site_Å": 1.16, "largest_move_of_a_host_atom_Å": 0.16, "the_cell's_moment_μB": 0, "highest_filled_orbital": {"eV": -0.26, "percent_on_the_guest": 0}, "lowest_empty_orbital": {"eV": 0.69, "percent_on_the_guest": 1}}}}, "HSE06": {"moments_and_shares": "Hirshfeld's and Voronoi's, in our DFT code", "nearest_atoms_of_the_replaced_atom_Å": {"Te": [2.96, 2.99, 3.0, 3.18, 3.2, 3.21]}, "by_charge": {"-1": {"nearest_atoms_Å": {"Te": [2.62, 2.62, 2.63, 4.0, 4.01, 4.11]}, "guest_off_its_site_Å": 1.15, "largest_move_of_a_host_atom_Å": 0.17, "the_cell's_moment_μB": 0, "highest_filled_orbital": {"eV": -0.25, "percent_on_the_guest": 1}, "lowest_empty_orbital": {"eV": 0.96, "percent_on_the_guest": 1}}}}, "DD-RSH-CAM": {"moments_and_shares": "Hirshfeld's and Voronoi's, in our DFT code", "nearest_atoms_of_the_replaced_atom_Å": {"Te": [2.97, 3.0, 3.01, 3.19, 3.2, 3.22]}, "by_charge": {"-1": {"nearest_atoms_Å": {"Te": [2.65, 2.66, 2.66, 3.96, 3.97, 4.08]}, "guest_off_its_site_Å": 1.11, "largest_move_of_a_host_atom_Å": 0.18, "the_cell's_moment_μB": 0, "highest_filled_orbital": {"eV": -0.26, "percent_on_the_guest": 1}, "lowest_empty_orbital": {"eV": 0.78, "percent_on_the_guest": 1}}}}}, "structure": {"host": {"relaxed_in": "r²SCAN+rVV10", "relaxed_by": "our DFT code", "cell": {"a": 7.526, "b": 4.339, "c": 10.692, "beta": 103.61}, "sites": [["Bi", "2m", 0.3967, 0, 0.1951], ["Sb", "2n", 0.1013, 0.5, 0.8084], ["Te", "1a", 0, 0, 0], ["Te", "1e", 0.5, 0.5, 0], ["Te", "2m", 0.2064, 0, 0.646], ["Te", "2n", 0.2771, 0.5, 0.3604]], "starting_structure": "an ordered model of a disordered alloy, made by putting other elements into a structure from the Materials Project or the Crystallography Open Database and relaxing it with the learned potential PET-OMat"}, "defect_in_r²SCAN+rVV10": {"supercell_vectors_Å": [[-7.526, 8.678, 0.004], [5.016, 4.339, 10.388], [2.51, 8.678, -10.393]], "the_16_nearest_atoms_from_the_guest_by_charge_Å": {"-1": [["Te", 1.26, -2.19, -0.57], ["Te", -2.53, 0.02, -0.64], ["Te", 1.24, 2.24, -0.52], ["Te", -1.17, -2.11, 3.16], ["Te", -1.16, 2.16, 3.16], ["Te", 2.59, 0.04, 3.18], ["Te", 2.53, 0.05, -3.47], ["Te", -1.09, -2.15, -3.56], ["Te", -1.1, 2.18, -3.56], ["Bi", -3.66, -2.15, 1.17], ["Bi", -3.69, 2.19, 1.15], ["Sb", 0.04, -4.3, 1.16], ["Sb", 0.01, 4.32, 1.18], ["Bi", 3.83, -2.13, 1.14], ["Bi", 3.82, 2.16, 1.16], ["Te", -2.4, -4.3, -0.61]]}}}, "notes": {"on all the methods": ["Charges from +1 to −1 were calculated, in a supercell of 50 atoms whose images lie 11.5 Å apart. There, at one mean-value k-point, away from Γ, VASP relaxed 35 defect structures with PBEsol, and then, with r²SCAN+rVV10, the best at each charge that the defect held. A relaxation stops, often at its first step in the second functional, once it is predicted to gain under 4 meV more in the first or 8 meV in the second (16 after its first step), and that gain is counted. One that runs out of steps may have up to 50 meV left. The size correction (after Kumagai and Oba) uses a static permittivity of 27 to 160 by axis. Across a direct gap of only 0.47 eV that permittivity may be too large, and so the correction too small. It may also be unconverged. Of the structures in PBEsol, 12 began from random distortions, at a charge of −1. Where PBEsol left other forms near the best there, the lowest few were relaxed in r²SCAN+rVV10 too. Last, two in PBEsol began from the best structure of a nearby charge. That stage found no clearly lower state that is counted. Since the first supercell's size can decide between close structures, two more of them, at a charge of −1, were relaxed in r²SCAN+rVV10 in a larger one too. No clearly lower state came of that.", "Only the nearest neighbours are listed, so longer bonds may be left out.", "Every value leaves out spin–orbit coupling, which in r²SCAN+rVV10 narrows the host's gap by 0.35 eV (78%).", "The host was relaxed with its symmetry kept. On a coarser k-mesh that both codes took, VASP's gap with the supercell's PAW files differs from our DFT code's in HSE06 by −0.069 eV (−11.4%), and in DD-RSH-CAM by −0.055 eV (−11.9%). The conduction-band bottom is set by our DFT code's gap, so depths below it from VASP's cells would change by as much against VASP's own.", "DD-RSH-CAM's share of exact exchange comes from the electronic permittivity in r²SCAN, and wasn't made self-consistent. Fitted to the screening in the random-phase approximation on r²SCAN's bands, its inverse range is 1.17 Å⁻¹.", "Spin–orbit coupling closes the host's gap in r²SCAN, or nearly does, and may invert its bands, so that gap's change may understate how far the edges move.", "The search can still miss a lower structure. In 91 settled defects of a random sample, twelve further random starting structures at each charge that they held lowered the least energy at some Fermi level by over 0.1 eV in 11, in r²SCAN's first supercell. The median of those falls was 0.4 eV (17% of the gap), and the largest 1.9 eV. Counting unstable charges too, 27 of 424 states fell by over 0.1 eV. This record's values include no such further random structures.", "To scale any error here, 0.1 eV is 17% of this crystal's gap in HSE06. The tests and other runs of ours that the methods' notes cite mostly used earlier builds of the programs."], "on r²SCAN+rVV10": ["Aligned by the mean electrostatic potential, HSE06's valence-band top lies 0.16 eV below r²SCAN+rVV10's, and its conduction-band bottom 0.01 eV above r²SCAN+rVV10's, whose gap is 0.44 eV with the supercell's settings. Unless it is said below, a deep level stays put while those edges move, so its depth changes by that edge's shift.", "With r²SCAN+rVV10, VASP also relaxed the states that are stable or nearly so in a larger supercell, of 100 atoms whose images lie 15.1 Å apart, and corrected them likewise. That changed their energies by +0.07 eV at −1. In that cell they and the perfect crystal were last relaxed with four k-points in place of one, which by itself changed their energies by up to 0.01 eV. The results include those changes, while the structures are the first cell's. Any other charge takes the change of the nearest one that was repeated. Counting from the valence-band top, the first cell alone gave (0/−1) shallow, under 0.01 eV from the valence-band top by a hydrogen-like model.", "The level (0/−1) is shallow: no deeper state of its hole was found by a search that began in PBEsol, and a hydrogen-like model with a calculated band mass of 0.17 free-electron masses binds it by under 0.01 eV. No positive state was found to be stable in the gap (though the crossing (+1/−1) lies only 0.28 eV inside the valence band).", "At a charge of −1, it has 3 Te at 2.60 Å, where Sb had 6 Te at 2.99 to 3.21 Å (of which 3 Te are now 3.98 to 4.10 Å away), and lies 1.2 Å off the site.", "At a charge of +1 it or the atoms near it can rearrange, but the best such structure that was found misses being stable by 0.56 eV where it comes nearest: it has 4 Te at 2.62 to 2.69 Å, where Sb had 6 Te at 2.99 to 3.21 Å (of which 2 Te are now 3.78 to 3.93 Å away), and lies 0.9 Å off the site, and one Te atom has moved 1.5 Å towards the defect's site, and two Te have formed a bond of 2.82 Å.", "These energies put the crystal 2 meV per atom above its competing phases of other formulas, which is within the functional's error, so it is taken as level with them, which narrows the chemical potentials' range or fixes them.", "The chemical potentials rest on energies at 0 K in r²SCAN+rVV10, by our DFT code, of the elements, the host and any competing phases, each relaxed within its symmetry and searched for lower magnetic states in small cells. Those phases were picked from lists of known and predicted crystals by earlier calculations and learned potentials' estimates, so one may have been missed. Unmeasured cells that seem to be only the host with a little of the guest weren't counted."], "on HSE06": ["Our DFT code then relaxed the perfect cell and three of the defect's structures in HSE06, on the same lattice but without dispersion forces. The perfect cell's atoms moved by up to 0.05 Å, which gained 0.05 eV, and the defect's structures were given the same moves beforehand. The valence-band top and the gap of 0.63 eV are HSE06's by our DFT code for the crystal's own cell, whose atoms were relaxed likewise, but on a k-mesh and with its symmetry kept. That widened the gap by 0.03 eV.", "At each structure's end our DFT code searched for a lower electronic state, with the net spin free. The atoms were held in that search, so it can miss a state that is lower only once they have moved. For the states that count it found none more than 0.03 eV lower.", "With r²SCAN+rVV10, VASP also relaxed the states that are stable or nearly so in a larger supercell, of 100 atoms whose images lie 15.1 Å apart, and corrected them likewise. That changed their energies by +0.07 eV at −1. In that cell they and the perfect crystal were last relaxed with four k-points in place of one, which by itself changed their energies by up to 0.01 eV. HSE06 wasn't run in that cell, and its energies at those charges are given the same changes. Any other charge takes the change of the nearest one that was repeated.", "As the Fermi level rises through the gap, the defect's charge goes from 0 to −1. (0/−1) is shallow: no deeper state of its hole was found, and a hydrogen-like model with a calculated band mass of 0.17 free-electron masses binds it by under 0.01 eV. No positive state was found to be stable in the gap (though the crossing (+1/−1) lies only 0.19 eV inside the valence band).", "Counting from the valence-band top, the study from r²SCAN+rVV10's energies, in HSE06's gap of 0.60 eV on r²SCAN's structure, has (0/−1) shallow, under 0.01 eV from the valence-band top by a hydrogen-like model.", "At a charge of −1, it has 3 Te at 2.62 Å, where Sb had 6 Te at 2.96 to 3.20 Å (of which 3 Te are now 4.00 to 4.11 Å away), and lies 1.2 Å off the site.", "At a charge of +1 it can rearrange, but the best such structure that was found misses being stable by 0.39 eV where it comes nearest: it has 4 Te at 2.64 to 2.71 Å, where Sb had 6 Te at 2.96 to 3.20 Å (of which 2 Te are now 3.79 to 3.93 Å away), and lies 0.9 Å off the site, and one Te atom has moved 1.5 Å towards the defect's site, and two Te have formed a bond of 2.77 Å.", "In HSE06 some of the charge is in a band at a charge of 0, so that state is left out.", "The defect's own relaxation in HSE06 gained 0.06 eV at +1 and 0.03 eV at −1.", "These further numbers aren't settled. A state at a charge of 0 isn't counted, since some of the charge is in a band. If it is counted, then by HSE06's own states, at +1, 0 and −1, (0/−1) lies 0.14 eV inside the valence band. The energy of so spread a hole depends on the cell. At its one k-point, the perfect crystal's highest filled level lies 0.21 eV below the valence-band top, and the hole gains up to 0.08 eV by exchange with itself.", "A shallow level's depth isn't the hybrid's own, since the model takes the mass and permittivity that the study in r²SCAN used."], "on DD-RSH-CAM": ["Our DFT code then relaxed the perfect cell and three of the defect's structures in DD-RSH-CAM, on the same lattice but without dispersion forces. The perfect cell's atoms moved by up to 0.02 Å, which gained 0.00 eV, and the defect's structures were given the same moves beforehand. The valence-band top and the gap of 0.47 eV are DD-RSH-CAM's by our DFT code for the crystal's own cell, whose atoms were relaxed likewise, but on a k-mesh and with its symmetry kept. That widened the gap by 0.01 eV. DD-RSH-CAM's share of exact exchange falls from 100% at short range to 3% at long range, which is the inverse of the crystal's electronic permittivity, and is half way between at 0.4 Å.", "At each structure's end our DFT code searched for a lower electronic state, with the net spin free. The atoms were held in that search, so it can miss a state that is lower only once they have moved. For the states that count it found none more than 0.03 eV lower.", "With r²SCAN+rVV10, VASP also relaxed the states that are stable or nearly so in a larger supercell, of 100 atoms whose images lie 15.1 Å apart, and corrected them likewise. That changed their energies by +0.07 eV at −1. In that cell they and the perfect crystal were last relaxed with four k-points in place of one, which by itself changed their energies by up to 0.01 eV. DD-RSH-CAM wasn't run in that cell, and its energies at those charges are given the same changes. Any other charge takes the change of the nearest one that was repeated.", "As the Fermi level rises through the gap, the defect's charge goes from 0 to −1. (0/−1) is shallow: no deeper state of its hole was found, and a hydrogen-like model with a calculated band mass of 0.17 free-electron masses binds it by under 0.01 eV. No positive state was found to be stable in the gap (though the crossing (+1/−1) lies only 0.33 eV inside the valence band).", "Counting from the valence-band top, the study from r²SCAN+rVV10's energies, in HSE06's gap of 0.6 eV, has (0/−1) shallow, under 0.01 eV from the valence-band top by a hydrogen-like model.", "At a charge of −1, it has 3 Te at 2.66 Å, where Sb had 6 Te at 2.98 to 3.21 Å (of which 3 Te are now 3.96 to 4.08 Å away), and lies 1.1 Å off the site.", "At a charge of +1 it can rearrange, but the best such structure that was found misses being stable by 0.67 eV where it comes nearest: it has 4 Te at 2.67 to 2.74 Å, where Sb had 6 Te at 2.98 to 3.21 Å (of which 2 Te are now 3.78 to 3.90 Å away), and lies 0.9 Å off the site, and one Te atom has moved 1.5 Å towards the defect's site, and two Te have formed a bond of 2.80 Å.", "In DD-RSH-CAM some of the charge is in a band at a charge of 0, so that state is left out.", "The defect's own relaxation in DD-RSH-CAM gained 0.05 eV at +1 and 0.04 eV at −1.", "These further numbers aren't settled. A state at a charge of 0 isn't counted, since some of the charge is in a band. If it is counted, then by DD-RSH-CAM's own states, at +1, 0 and −1, (0/−1) lies 0.18 eV inside the valence band. The energy of so spread a hole depends on the cell. At its one k-point, the perfect crystal's highest filled level lies 0.23 eV below the valence-band top, and the hole gains up to 0.06 eV by exchange with itself.", "A shallow level's depth isn't the hybrid's own, since the model takes the mass and permittivity that the study in r²SCAN used."]}, "run_times": ["HSE06 single point, with a search for lower states, in our DFT code (50 atoms): 265 s on 8 vCPUs (AMD EPYC).", "HSE06 relaxation, with a search for lower states, in our DFT code, 4 runs (50 atoms): 181 to 1,201 s each on 8 vCPUs (AMD EPYC, Intel Xeon).", "HSE06 band edges of the host in our DFT code (10 atoms): 12 s on 16 vCPUs (AMD EPYC).", "HSE06 relaxation of the host's own cell in our DFT code (10 atoms): 47 s on 8 vCPUs (AMD EPYC).", "HSE06 band edges of the host in our DFT code (10 atoms): 24 s on 8 vCPUs (AMD EPYC).", "DD-RSH-CAM single point, with a search for lower states, in our DFT code (50 atoms): 837 s on 8 vCPUs (Intel Xeon).", "DD-RSH-CAM relaxation, with a search for lower states, in our DFT code, 4 runs (50 atoms): 168 to 1,344 s each on 8 vCPUs (AMD EPYC, Intel Xeon).", "DD-RSH-CAM band edges of the host in our DFT code (10 atoms): 14 s on 16 vCPUs (AMD EPYC).", "DD-RSH-CAM relaxation of the host's own cell in our DFT code (10 atoms): 58 s on 8 vCPUs (AMD EPYC).", "DD-RSH-CAM band edges of the host in our DFT code (10 atoms): 74 s on 8 vCPUs (Intel Xeon).", "HSE06 single point of a reference in our DFT code, 2 runs (2 atoms): 15 to 18 s each on 8 vCPUs (AMD EPYC).", "r²SCAN+rVV10 single point, with a search for lower states, in our DFT code, 2 runs (50 atoms): 59 to 75 s each on 8 vCPUs (AMD EPYC, Intel Xeon).", "r²SCAN+rVV10 single point of a reference in our DFT code, 2 runs (2 atoms): 5 to 6 s each on 8 vCPUs (AMD EPYC, Intel Xeon)."]}